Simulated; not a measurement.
{"step": "Mo(Cp)* → Mo(cyclo[CCHCHCHCH])* + H*", "abbreviations": {"Cp": "cyclopentadienyl, C5H5"}, "face": "Mo(321)", "about": "Part of a network of reactions for the thermal atomic layer deposition of Mo on itself. The slab was cut from the crystal at rev-vdW-DF2's lattice (a = 3.149 Å), and is 8.2 Å thick, with its lowest 45% of atoms held. It has narrow (110) terraces, between close-packed steps. In rev-vdW-DF2's tests of this slab with Cl, CO and an adatom, a finer k-mesh than the energies' moved an energy of adsorption by up to 0.02 eV (0.9%), a wider cell (where the site was the same) by 0.010 eV (0.5%), and more held layers by 0.007 eV (0.4%), where the percentages are of those energies' mean size.", "method": "Plane-wave PAW DFT in our DFT code. rev-vdW-DF2 made the structures and vibrations, from starts that learned potentials proposed, and r²SCAN+rVV10, optB88-vdW and RPBE are single points on those structures. optB88-vdW is close kin to rev-vdW-DF2, so their agreement shows little, and RPBE has no dispersion, so it binds large fragments too weakly. A star marks what is adsorbed. Each fragment is alone in its cell on a clean face, where a film that grows is crowded and rough. Energies are electronic, with no zero-point energy unless they say so. The slab is Mo66, with its lowest 30 atoms held, in a cell of 1.11 nm² by 25 Å, with a dipole correction. Its k-mesh is 2×2 shifted for structures and 3×3 for energies, which are extrapolated from a Gaussian smearing of 0.2 eV. Each energy had a search for lower electronic states. rev-vdW-DF2's also tested for a magnet, and the other methods have spin only where it found one. Wavenumbers are with the slab held still, so by the reduced mass the stretch of a bond to one of its atoms is too low, by up to about half where that atom is much the lighter. Reactants and products are each at their lowest found, and apart, from runs that aren't among those timed here. Atoms count as bonded within 1.22 times the sum of their covalent radii plus 0.1 Å, and hollows of different stacking aren't told apart.", "search": "The learned potential PET-MAD began 18 scans and 40 guesses with the bonds half made, and refined the lowest, which it also tried at 24 other places. Another learned potential climbed from 32 copies of the lowest tops. DFT tried 3 of the lowest paths, and a lower one may exist. Moves between sites and conformers are taken to be faster than the step. One calculator jumped between all these structures, which is the likely cause of any warning on its trajectory's energy.", "known_errors": ["Against 15 barriers of small molecules on Ru, Rh, Ir and NiAl, derived from measurements (three are those of functionals that match molecular beams, one of them RPBE), the mean absolute error was 0.41 eV (46% of the mean size) in rev-vdW-DF2, 0.50 (55%) in r²SCAN+rVV10, 0.35 (39%) in optB88-vdW and 0.16 (18%) in RPBE. On average rev-vdW-DF2 put the 7 from the gas 0.56 eV (77%) too low, the 5 splittings on the surface 0.29 eV (31%) too low and the 3 recombinations 0.28 eV (22%) too high. In rev-vdW-DF2, 29 differences between them of over 0.2 eV (0.87 on average) were 58% off, and 86% had the right sign. So rev-vdW-DF2 missed our pass mark (0.2 eV and 25%, with differences under 50% off and 85% right in sign). RPBE met it. Trends between faces are barely tested. No measured case had a halogen, a precursor or a large ligand, or was on Mo or a silicide.", "In all 26 whole reactions that were checked against tabulated enthalpies (of metal halides, carbonyls and RuO₄), all four methods put the way from the gaseous precursor to the film too far uphill, by a mean 1.6 to 1.9 eV a molecule (47% to 57% of the mean size). Their spread doesn't show this error, and how it's shared among the steps is unknown.", "A random 162 steps were searched again on PET-MAD alone, about three times as hard and from another seed. In rev-vdW-DF2 its top was over 0.1 eV lower (about 14% of a typical barrier) in 24, and that much higher in 11. Only 10 of the lower ones were converged saddles that lead to the products, and those were at most 0.5 eV lower.", "As a test of the program alone, VASP made r²SCAN+rVV10 single points on the same structures for 1099 steps of smaller fragments without spin. Its barriers differed from our DFT code's by a mean 0.004 eV (0.6% of their mean size), and by at most 0.03."], "outcome": "The top is a saddle that was converged on DFT's forces, with a negative curvature along its mode. DFT relaxations from its two sides gave the structures before and after it. Those could stop at 0.05 eV/Å, so either may be a shelf and no true minimum.", "top_above_the_reactants_eV": {"rev-vdW-DF2": 0.48, "r²SCAN+rVV10": 0.54, "optB88-vdW": 0.51, "RPBE": 0.54, "range": "0.06 eV, 12% of their mean size (0.06 eV without RPBE)"}, "reaction_energy_eV": {"rev-vdW-DF2": -0.52, "r²SCAN+rVV10": -0.58, "optB88-vdW": -0.55, "RPBE": -0.54, "range": "0.06 eV, 11% of their mean size (0.06 eV without RPBE)", "signs": "agree"}, "rates": {"about": "By transition-state theory, at kT/h over the highest in free energy of the top and the two sides, with no tunnelling, diffusion or count of equivalent paths. Where two fragments meet, a constant is per site, and is to be multiplied by both coverages. The adsorbate's atoms vibrate harmonically on a rigid slab, with imaginary modes and those under 50 cm⁻¹ raised to that, which understates the entropy of what is loosely bound.", "°C": [200, 300, 400], "forward": {"rev-vdW-DF2_zero_point_change_to_the_top_eV": -0.15, "rev-vdW-DF2_prefactor_over_the_top_at_300_°C_per_s": "1.2e+13", "log10_rate_constant_per_s": {"rev-vdW-DF2": [9.5, 10.2, 10.7], "r²SCAN+rVV10": [8.9, 9.7, 10.2], "optB88-vdW": [9.2, 9.9, 10.5], "RPBE": [8.9, 9.7, 10.3], "range": [0.6, 0.5, 0.5], "range_without_RPBE": [0.6, 0.5, 0.5]}}, "backward": {"rev-vdW-DF2_zero_point_change_to_the_top_eV": -0.05, "rev-vdW-DF2_prefactor_over_the_top_at_300_°C_per_s": "9.8e+12", "log10_rate_constant_per_s": {"rev-vdW-DF2": [2.7, 4.6, 5.9], "r²SCAN+rVV10": [1.5, 3.6, 5.0], "optB88-vdW": [2.2, 4.1, 5.5], "RPBE": [2.0, 3.9, 5.3], "range": [1.2, 1.0, 0.9], "range_without_RPBE": [1.2, 1.0, 0.9]}}}, "in_rev-vdW-DF2": {"apart": {"Mo(Cp)*": "Mo to 6 Mo; C to 1 Mo (×2); C to 3 Mo (×2); H to 1 Mo (×2)", "Mo(cyclo[CCHCHCHCH])*": "Mo to 6 Mo; C to 3 Mo (×2); H to 1 Mo; C to 1 Mo (×2)", "H*": "H to 2 Mo"}, "along_the_path": {"before": {"eV_against_the_top_on_the_structures_mesh": -0.49, "parting_C6–H7_Å": 1.14, "bonded": "Mo to 6 Mo; C to 1 Mo (×2); C to 3 Mo (×2); H to 1 Mo (×2)"}, "top": {"eV_against_the_top_on_the_structures_mesh": 0.0, "parting_C6–H7_Å": 1.61, "bonded": "Mo to 6 Mo; C to 1 Mo (×2); C to 3 Mo (×2); H to 1 Mo (×2)"}, "after": {"eV_against_the_top_on_the_structures_mesh": -0.88, "parting_C6–H7_Å": 2.69, "bonded": "Mo to 6 Mo; C to 1 Mo (×2); C to 3 Mo (×2); H to 1 Mo; H to 3 Mo"}}, "at_the_top": {"bonds_to_the_slab_Å": {"Mo1–Mo(s)": [2.44, 2.61, 2.71, 2.85, 2.98, 3.02], "C2–Mo(s)": [2.28], "C4–Mo(s)": [2.35, 2.37, 2.42], "H5–Mo(s)": [2.11], "C6–Mo(s)": [2.17, 2.39, 2.4], "H7–Mo(s)": [1.8], "C8–Mo(s)": [2.33]}, "own_bonds_Å": {"Mo1–C2": 2.47, "C2–C4": 1.52, "C4–C6": 1.54, "C6–C8": 1.46, "Mo1–C10": 2.25, "C2–C10": 1.45, "C8–C10": 1.46}, "bader_charge_e": -1.32, "bader_charges_e": {"Mo1": 0.25, "C2": -0.29, "C4": -0.4, "C6": -0.46, "C8": -0.18, "C10": -0.21}, "work_function_eV": {"clean": 4.45, "with_it": 4.02}, "d_band_centre_of_the_bonded_atoms_when_clean_eV": -0.2, "largest_move_of_a_slab_atom_Å": 0.15, "wavenumbers_cm-1": "1035i 109 125 162 189 227 258 289 296 355 448 501 531 631 679 712 764 826 836 877 972 994 1018 1035 1080 1204 1262 1289 1616 2509 2961 3016 3046", "structure_Å": "Mo1 0.00 0.00 0.77; C2 -2.07 0.83 1.83; H3 -2.62 0.20 2.54; C4 -2.83 1.81 0.95; H5 -3.73 2.24 1.50; C6 -1.84 2.95 0.67; H7 -2.66 4.33 0.89; C8 -0.70 2.73 1.56; H9 -0.16 3.56 2.02; C10 -0.83 1.46 2.26; H11 -0.39 1.28 3.25; Mo(s) 1.27 -1.62 -1.44; Mo(s) -0.79 0.25 -1.53; Mo(s) 0.15 2.63 -0.61; Mo(s) 2.15 0.78 -0.69; Mo(s) -0.77 -2.38 0.03; Mo(s) -2.73 -0.45 0.07; Mo(s) -2.76 2.15 -1.40; Mo(s) -4.94 1.35 0.01; Mo(s) -1.84 4.65 -0.68"}}, "run_times": ["a search for a fragment's poses with the learned potential PET-MAD (77 atoms): 574 s on 16 vCPUs (AMD EPYC).", "a search for a step's saddles with the learned potential PET-MAD (77 atoms): 411 s on 16 vCPUs (Intel Xeon).", "rev-vdW-DF2 search for a saddle and its ends in our DFT code, with the learned potential PET-MAD choosing the steps, 2 runs (77 atoms): 817 to 1,511 s each on 16 vCPUs (Intel Xeon).", "rev-vdW-DF2 relaxation of a slab in our DFT code (66 atoms): 29 s on 16 vCPUs (AMD EPYC).", "rev-vdW-DF2 single point on a slab in our DFT code, with a search for lower electronic states, 3 runs (66 to 77 atoms): 16 to 316 s each on 16 vCPUs (AMD EPYC).", "r²SCAN+rVV10 single point on a slab in our DFT code, with a search for lower electronic states, 2 runs (66 to 77 atoms): 117 to 428 s each on 16 vCPUs (AMD EPYC, Intel Xeon).", "optB88-vdW single point on a slab in our DFT code, with a search for lower electronic states, 2 runs (66 to 77 atoms): 36 to 69 s each on 16 vCPUs (AMD EPYC).", "RPBE single point on a slab in our DFT code, with a search for lower electronic states, 2 runs (66 to 77 atoms): 34 to 63 s each on 16 vCPUs (AMD EPYC, Intel Xeon).", "searches for saddles and their ends with a learned potential, and not DFT (77 atoms): 34 s on one shared H100.", "rev-vdW-DF2 force constants of an adsorbate by finite differences in our DFT code, 2 runs (77 atoms): 740 to 822 s each on 16 vCPUs (AMD EPYC)."]}